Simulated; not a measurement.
{"material": "HfS₂ on WSi₂N₄", "family": "stacked monolayers of unlike semiconductors", "design": {"first": "WSi2N4", "second": "HfS2"}, "what": "The band offsets of one monolayer on another. The barrier for an electron is the second sheet's conduction edge less the first's, and for a hole the first's valence edge less the second's. Where a sheet's two faces are of different elements, the one named last faces the other sheet. A polar sheet's free structure may be given either way up. No sheet's stability was tested. Structures are Cartesian, in Å.", "method": "Each free sheet is relaxed in r²SCAN+rVV10 within its structure type, after a rough relaxation in PBEsol. Its band edges against the vacuum are HSE06's, with r²SCAN's shift by spin–orbit coupling. A slightly strained common cell, relaxed in r²SCAN+rVV10, adds the dipole that joining makes. It stands for a twisted or incommensurate stack, on which the spacing and binding depend. The sheets' mixing of states and screening of each other are left out, as are excitons, and an alloy is one ordered cell. All is in VASP, without spin polarisation.", "check_against_measurements": {"summary": "No barrier for electrons was scored against a measurement in this family. Five between dichalcogenides of Mo, W or Pt were missed by 0.07 eV on average (Baranowski 2017, Li 2021, Catanzaro 2023, Zhao 2024, Zhang 2025). The one that was found for another sheet, from MoS₂ into BN, is converted from two measurements for holes that disagree (Xing 2020, Huberich 2026), and the calculation is 1.3 eV under their mean. The barrier for holes failed its check, mostly through doubtful measurements that it missed by up to 2.8 eV, as from WSe₂ into SnS₂ (Zribi 2019). It was 0.4 to 0.5 eV too small into BN from three dichalcogenides (Ulstrup 2019, Sushko 2020, Magorrian 2022), and 0.4 too large from MoSe₂ into PbI₂ (Xiao 2020). From WS₂ into GaS it is 0.97 eV, against 0.58 for stoichiometric GaS and 0.92 for a sulphur-poor film (Lu 2021). The least change below is a guess from those misses. No binding energy was checked.", "properties": {"barrier for electrons": {"bar": "unchecked", "least_change_taken_as_resolved": "0.6 eV"}}, "failed": {"barrier for holes": "an error in a change of 1.12 eV, against a bar of 0.35 and 1.07 for predicting no change, mostly through three doubtful measurements among nine"}}, "first": {"name": "WSi2N4", "formula": "WSi2N4", "structure_type": "seven planes, like MoSi₂N₄", "edges_against_the_facing_vacuum_eV": {"r2SCAN": {"valence": -5.199, "conduction": -2.913}, "HSE06": {"valence": -5.583, "conduction": -2.824}, "HSE06_with_spin_orbit_shift": {"valence": -5.598, "conduction": -2.868}}, "edges_in_this_cell's_zone": ["Γ", "K"], "gap_eV": 2.73, "least_direct_gap_eV": 2.76, "vacuum_rise_from_far_to_facing_side_eV": 0.0, "before_relaxing": {"symbols": ["N", "Si", "N", "W", "N", "Si", "N"], "cell": [[2.9484, 0.0, 0.0], [-1.4742, 2.553389, 0.0], [0.0, 0.0, 21.318539]], "positions": [[1.4742, 0.85113, 7.0], [0.0, 1.70226, 7.643982], [0.0, 1.70226, 9.463982], [0.0, 0.0, 10.659269], [0.0, 1.70226, 11.854557], [0.0, 1.70226, 13.674557], [1.4742, 0.85113, 14.318539]]}, "relaxed": {"symbols": ["N", "Si", "N", "W", "N", "Si", "N"], "cell": [[2.895136, 0.0, 0.0], [-1.447568, 2.507261, 0.0], [0.0, 0.0, 20.969224]], "positions": [[1.447568, 0.835754, 7.0], [0.0, 1.671507, 7.492922], [0.0, 1.671507, 9.227917], [0.0, -0.0, 10.484612], [0.0, 1.671507, 11.741307], [0.0, 1.671507, 13.476302], [1.447568, 0.835754, 13.969224]]}}, "second": {"name": "HfS2", "formula": "HfS2", "structure_type": "octahedra, like CdI₂", "edges_against_the_facing_vacuum_eV": {"r2SCAN": {"valence": -6.692, "conduction": -5.065}, "HSE06": {"valence": -6.999, "conduction": -4.911}, "HSE06_with_spin_orbit_shift": {"valence": -6.925, "conduction": -4.918}}, "edges_in_this_cell's_zone": ["Γ", "M"], "gap_eV": 2.007, "least_direct_gap_eV": 2.883, "vacuum_rise_from_far_to_facing_side_eV": 0.0, "before_relaxing": {"symbols": ["S", "Hf", "S"], "cell": [[3.6465, 0.0, 0.0], [-1.82325, 3.157962, 0.0], [0.0, 0.0, 16.877623]], "positions": [[-0.0, 2.105308, 7.0], [0.0, 0.0, 8.438812], [1.82325, 1.052654, 9.877623]]}, "relaxed": {"symbols": ["S", "Hf", "S"], "cell": [[3.628752, 0.0, 0.0], [-1.814376, 3.142591, 0.0], [0.0, 0.0, 16.875097]], "positions": [[-0.0, 2.095061, 7.0], [-0.0, 0.0, 8.437548], [1.814376, 1.04753, 9.875097]]}}, "alignment": "type II, with electrons in HfS₂ and holes in WSi₂N₄, 0.78 eV apart", "barriers_from_first_into_second_eV": {"electron": -1.947, "hole": 1.224}, "stack": {"principal_strains": [[-0.0259, -0.0259], [0.0281, 0.0281]], "spacing_A": 3.287, "rigid_binding_meV_per_A2": 16.91, "rise_of_second_sheet_by_the_dipole_eV": 0.102, "before_relaxing": {"symbols": ["N", "Si", "N", "W", "N", "Si", "N", "N", "Si", "N", "W", "N", "Si", "N", "N", "Si", "N", "W", "N", "Si", "N", "N", "Si", "N", "W", "N", "Si", "N", "N", "Si", "N", "W", "N", "Si", "N", "N", "Si", "N", "W", "N", "Si", "N", "N", "Si", "N", "W", "N", "Si", "N", "S", "Hf", "S", "S", "Hf", "S", "S", "Hf", "S", "S", "Hf", "S"], "cell": [[7.461368, 0.0, 0.0], [3.730684, 6.461735, 0.0], [0.0, 0.0, 27.039321]], "positions": [[7.994323, 5.846332, 7.0], [7.461368, 4.307823, 7.492922], [7.461368, 4.307823, 9.227917], [9.060233, 4.615525, 10.484612], [7.461368, 4.307823, 11.741307], [7.461368, 4.307823, 13.476302], [7.994323, 5.846332, 13.969224], [5.862503, 4.000122, 7.0], [5.329549, 2.461613, 7.492922], [5.329549, 2.461613, 9.227917], [6.928413, 2.769315, 10.484612], [5.329549, 2.461613, 11.741307], [5.329549, 2.461613, 13.476302], [5.862503, 4.000122, 13.969224], [3.730684, 2.153912, 7.0], [3.19773, 0.615403, 7.492922], [3.19773, 0.615403, 9.227917], [4.796594, 0.923105, 10.484612], [3.19773, 0.615403, 11.741307], [3.19773, 0.615403, 13.476302], [3.730684, 2.153912, 13.969224], [1.598864, 0.307702, 7.0], [4.796594, 5.230928, 7.492922], [4.796594, 5.230928, 9.227917], [6.395458, 5.53863, 10.484612], [4.796594, 5.230928, 11.741307], [4.796594, 5.230928, 13.476302], [1.598864, 0.307702, 13.969224], [3.197729, 4.923227, 7.0], [2.664775, 3.384718, 7.492922], [2.664775, 3.384718, 9.227917], [4.263639, 3.69242, 10.484612], [2.664775, 3.384718, 11.741307], [2.664775, 3.384718, 13.476302], [3.197729, 4.923227, 13.969224], [8.527278, 3.077017, 7.0], [7.994323, 1.538508, 7.492922], [7.994323, 1.538508, 9.227917], [2.131819, 1.84621, 10.484612], [7.994323, 1.538508, 11.741307], [7.994323, 1.538508, 13.476302], [8.527278, 3.077017, 13.969224], [6.395458, 1.230807, 7.0], [9.593188, 6.154033, 7.492922], [9.593188, 6.154033, 9.227917], [0.0, 0.0, 10.484612], [9.593188, 6.154033, 11.741307], [9.593188, 6.154033, 13.476302], [6.395458, 1.230807, 13.969224], [4.040684, 2.323911, 20.039321], [2.175342, 3.400867, 18.601773], [2.175342, 1.246956, 17.164224], [7.771368, 2.323911, 20.039321], [5.906026, 3.400867, 18.601773], [5.906026, 1.246956, 17.164224], [5.906026, 5.554779, 20.039321], [0.31, 0.17, 18.601773], [4.040684, 4.477823, 17.164224], [9.636711, 5.554779, 20.039321], [4.040684, 0.17, 18.601773], [7.771368, 4.477823, 17.164224]]}, "relaxed": {"symbols": ["N", "Si", "N", "W", "N", "Si", "N", "N", "Si", "N", "W", "N", "Si", "N", "N", "Si", "N", "W", "N", "Si", "N", "N", "Si", "N", "W", "N", "Si", "N", "N", "Si", "N", "W", "N", "Si", "N", "N", "Si", "N", "W", "N", "Si", "N", "N", "Si", "N", "W", "N", "Si", "N", "S", "Hf", "S", "S", "Hf", "S", "S", "Hf", "S", "S", "Hf", "S"], "cell": [[7.461368, 0.0, 0.0], [3.730684, 6.461735, 0.0], [0.0, 0.0, 27.135657]], "positions": [[7.994811, 5.846563, 7.00002], [7.461643, 4.307933, 7.523874], [7.461543, 4.308034, 9.254073], [9.06016, 4.615666, 10.534793], [7.462153, 4.307797, 11.817607], [7.462127, 4.308163, 13.548166], [7.995484, 5.848592, 14.069167], [5.862596, 4.000308, 7.000024], [5.329442, 2.462176, 7.524952], [5.329916, 2.462256, 9.2548], [6.929198, 2.769742, 10.534949], [5.329482, 2.462569, 11.814718], [5.330316, 2.462241, 13.543991], [5.862451, 3.999953, 14.071665], [3.730995, 2.153972, 7.0], [3.198632, 0.615587, 7.525081], [3.19846, 0.615131, 9.254942], [4.796919, 0.923797, 10.534617], [3.198333, 0.616163, 11.815891], [3.198006, 0.616019, 13.545632], [3.731862, 2.154797, 14.071248], [1.599633, 0.30761, 7.000622], [4.796669, 5.23104, 7.524895], [4.797066, 5.230646, 9.254701], [6.395868, 5.538457, 10.535693], [4.796745, 5.230372, 11.815056], [4.795945, 5.229948, 13.544486], [1.598451, 0.306074, 14.06614], [3.197742, 4.923104, 7.000646], [2.664905, 3.384267, 7.52493], [2.664882, 3.38477, 9.254697], [4.263548, 3.692543, 10.534642], [2.665048, 3.384287, 11.815292], [2.665083, 3.384699, 13.54481], [3.1956, 4.924457, 14.064286], [8.527575, 3.076979, 7.000053], [7.994815, 1.538396, 7.524673], [7.99512, 1.53869, 9.254427], [2.132735, 1.846052, 10.534309], [7.995876, 1.538696, 11.813404], [7.996332, 1.53797, 13.541813], [8.52852, 3.075593, 14.070089], [6.395687, 1.231442, 7.000516], [9.593632, 6.154366, 7.524746], [9.593182, 6.154438, 9.254425], [0.000482, 3.3e-05, 10.534339], [9.592972, 6.154198, 11.812953], [9.593175, 6.155379, 13.541018], [6.397816, 1.231334, 14.059392], [4.03748, 2.323555, 20.135657], [2.175251, 3.400611, 18.742905], [2.174007, 1.247669, 17.352476], [7.770106, 2.322758, 20.134449], [5.905717, 3.400439, 18.743517], [5.901658, 1.245567, 17.357713], [5.903078, 5.554146, 20.134903], [0.309558, 0.169251, 18.744223], [4.041524, 4.476298, 17.353787], [9.633813, 5.553731, 20.133712], [4.038922, 0.170893, 18.743551], [7.769457, 4.476004, 17.35262]]}}, "run_times": ["r²SCAN+rVV10 relaxation of a free sheet in VASP, on 11×11 k-points (7 atoms): 219 s on 16 vCPUs (AMD EPYC).", "r²SCAN and HSE06 bands of a free sheet in VASP, on 18×18 k-points, 2 runs (3 to 7 atoms): 206 to 476 s each on 16 vCPUs (Intel Xeon).", "r²SCAN bands of a free sheet with spin–orbit coupling in VASP, on 36×36 k-points, 2 runs (3 to 7 atoms): 525 to 925 s each on 16 vCPUs (AMD EPYC).", "r²SCAN+rVV10 relaxation of a free sheet in VASP, on 9×9 k-points (3 atoms): 265 s on 16 vCPUs (Intel Xeon).", "r²SCAN+rVV10 search for the stack's spacing in VASP, on 3×3 k-points (61 atoms): 1,139 s on 16 vCPUs (AMD EPYC).", "r²SCAN+rVV10 relaxation of the stack in VASP, on 3×3 k-points (61 atoms): 2,820 s on 16 vCPUs (AMD EPYC).", "r²SCAN+rVV10 energy and dipole of the stack in VASP, on 3×3 k-points (61 atoms): 560 s on 16 vCPUs (Intel Xeon).", "r²SCAN+rVV10 energy and dipole of the stack's lower sheet in VASP, on 3×3 k-points (49 atoms): 444 s on 16 vCPUs (AMD EPYC).", "r²SCAN+rVV10 energy and dipole of the stack's upper sheet in VASP, on 3×3 k-points (12 atoms): 256 s on 16 vCPUs (AMD EPYC)."]}